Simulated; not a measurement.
{"formula": "MgInF6", "space_group": "Fm-3m", "property": "band gap", "method": {"name": "HSE06, without phonons or spin–orbit coupling", "program": "The DFT code, with its own PAW data", "known_error": "We have no test on such magnets, and in our tests on 44 magnetic insulators of 3d metals HSE06 missed the measured gap by 0.7 eV on average."}, "notes": ["HSE06 with spin–orbit coupling isn't set up here for magnets.", "Spin–orbit coupling, which is left out, may change this gap.", "The remaining notes are on the crystal's structure and ground state.", "r²SCAN can give a metal moments that are too large, or that the real one lacks, and can choose the wrong order."], "caution": "The crystal's structure or ground state is in some doubt; see the notes after the results.", "structure": {"cell": {"a": 8.061}, "sites": [["Mg", "4a", 0, 0, 0], ["In", "4b", 0.5, 0.5, 0.5], ["F", "24e", 0.2433, 0, 0]], "relaxed_in": "r²SCAN", "starting_structure": "a calculated one from the Alexandria database"}, "values": {"band_gap_eV": 0.22, "gap_type": null, "least_direct_gap_eV": null, "band_gap_with_spin_orbit_eV": null, "sizes_of_the_largest_moments_within_atomic_spheres_μB": {"F": 0.17}}, "ground_state": {"method": "r²SCAN", "program": "dft", "energy_above_hull_meV_per_atom": 167, "band_gap_eV": 0.0, "magnetic_order": "ferromagnetic"}, "notes_on_the_results": {"notes": ["By itself the majority spin has a gap of 8.25 eV, and the minority spin one of 0.22.", "The band edges were sought over the whole zone, but the least direct gap wasn't.", "HSE06's state is the lowest that the DFT code found in a search among other orbitals, spin states and valences, in the ground state's cell and magnetic order.", "It lies 15 meV per atom below the state that HSE06 reaches without a search, which has no gap.", "Its electrons have less symmetry than the structure, which wasn't relaxed in that state.", "A distortion would probably widen the gap.", "The search can miss a lower state, and doesn't try orders of the charges or orbitals that need a larger cell.", "The gap is from a k-mesh of 125 points, and changes by under 1% on one of 343.", "The remaining notes are on the crystal's structure and ground state.", "The crystal's carriers and moments are those of holes in its anions' p bands. A functional without exact exchange spreads such holes too far, and so can a hybrid on the same symmetric structure. A real crystal would probably trap them, on single anions or in bonds between two, and not be a magnetic metal."]}, "run_times": {"this_property": ["HSE06 single point (8 atoms, 5×5×5 k-mesh, spin-polarised): 40 s on 16 vCPUs (Intel Xeon).", "HSE06 search for a lower state of the electrons (8 atoms, 5×5×5 k-mesh, spin-polarised): 17 min on 16 vCPUs (Intel Xeon).", "HSE06 single point with a search for the band edges (8 atoms, 5×5×5 k-mesh, spin-polarised): 44 s on 16 vCPUs (Intel Xeon).", "HSE06 single point with a search for the band edges, on a denser k-mesh (8 atoms, 7×7×7 k-mesh, spin-polarised): 1.9 min on 16 vCPUs (Intel Xeon).", "Together these used 5.3 vCPU-hours."]}}